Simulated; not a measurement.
{"formula": "InGaSe2", "space_group": "I4/mcm", "property": "Bader charges", "method": {"name": "r²SCAN+rVV10, with Bader's analysis of the density", "program": "our DFT code", "known_error": "In our tests on over 100 crystals, our DFT code's and VASP's mean charges of an element differed by 0.01 e in the median, and by about 0.3 e at most, in perchlorates, where our DFT code's match a calculation with all the electrons."}, "notes": ["A Bader charge is not an oxidation state: in a salt it's usually smaller, and in an alloy it also counts how the atoms share the space.", "Our own script averages the atoms' charges, and gives any maximum of the density on a bond between two like atoms of a non-metal or metalloid to those atoms.", "Electrons between the atoms, as in an electride, count as an atom's unless the density has a maximum there."], "caution": "The crystal's structure or ground state is in some doubt; see the notes after the results.", "values": {"mean_charges_e": {"In": 0.56, "Ga": 1.07, "Se": -0.81}, "mean_basin_volumes_Å3": {"In": 25.4, "Ga": 13.8, "Se": 30.6}}, "structure": {"cell": {"a": 8.15, "c": 6.045}, "sites": [["In", "4c", 0, 0, 0], ["Ga", "4b", 0, 0.5, 0.25], ["Se", "8h", 0.163, 0.663, 0]], "relaxed_in": "r²SCAN+rVV10", "starting_structure": "a calculated one from the Materials Project"}, "ground_state": {"method": "r²SCAN+rVV10", "program": "our DFT code", "energy_above_hull_meV_per_atom": 38, "magnetic_order": "none"}, "notes_on_the_results": {"notes": ["The remaining notes are on the crystal's structure and ground state.", "The crystal's relaxation began in space group I4cm with 8 atoms in the primitive cell, and ended within 0.03 Å of the higher symmetry of space group I4/mcm.", "Learned potentials relaxed some other structures of this formula and put them higher, and DFT didn't calculate them, so one may still be lower."]}, "run_times": {"this_property": ["Our DFT code, r²SCAN+rVV10 single point with Bader charges (8 atoms, 8×8×8 k-mesh): 30 s on 4 vCPUs (AMD EPYC)."]}}